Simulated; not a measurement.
{"formula": "K2ZnSi4O10", "space_group": "P2_12_12_1", "property": "band gap", "method": {"name": "HSE06, without phonons or spin–orbit coupling, but for the values that name the coupling", "program": "dft"}, "notes": ["Coordinates of k are in the reciprocal axes of the conventional cell."], "values": {"band_gap_eV": 6.2, "gap_type": "indirect, but nearly direct", "valence_top_at": "zone-boundary point k = (0.5, 0, 0.5)", "conduction_bottom_at": "Γ", "least_direct_gap_eV": 6.22, "least_direct_gap_at": "Γ", "band_gap_with_spin_orbit_eV": 6.2}, "structure": {"cell": {"a": 7.066, "b": 10.053, "c": 14.055}, "sites": [["K", "4a", 0.0142, 0.1742, 0.1], ["K", "4a", 0.233, 0.4032, 0.62], ["Zn", "4a", 0.0174, 0.1951, 0.8557], ["Si", "4a", 0.0319, 0.9833, 0.5796], ["Si", "4a", 0.1738, 0.9005, 0.2285], ["Si", "4a", 0.2348, 0.0598, 0.402], ["Si", "4a", 0.2369, 0.3437, 0.3196], ["O", "4a", 0.0086, 0.3605, 0.3363], ["O", "4a", 0.0256, 0.831, 0.5501], ["O", "4a", 0.0821, 0.0792, 0.4886], ["O", "4a", 0.0911, 0.0338, 0.9273], ["O", "4a", 0.1051, 0.0021, 0.3133], ["O", "4a", 0.1729, 0.5331, 0.8808], ["O", "4a", 0.1918, 0.0082, 0.6609], ["O", "4a", 0.1923, 0.7919, 0.8729], ["O", "4a", 0.2161, 0.6525, 0.7092], ["O", "4a", 0.2272, 0.2299, 0.7688]], "relaxed_in": "r²SCAN", "starting_structure": "a measured one from the Crystallography Open Database"}, "ground_state": {"method": "r²SCAN", "program": "dft", "energy_above_hull_meV_per_atom": 0, "band_gap_eV": 4.97, "magnetic_order": "none"}, "notes_on_the_results": {"notes": ["Spin–orbit coupling doesn't change the gap in r²SCAN on this structure, and so is taken not to change HSE06's."], "on_the_method": {"known_error": "In our tests on 19 crystals other than halides to which it gave over 6 eV, HSE06 missed the measured gap, mostly an edge of absorption, by 0.65 eV on average, and was usually too narrow."}}, "run_times": {"this_property": ["HSE06 single point with band energies (68 atoms, 8 k-points, bands at 4 k-points): 62 s on 32 vCPUs (AMD EPYC).", "r²SCAN+SOC single point with band energies (68 atoms, 12 k-points, with a search for the band edges over many further k-points): 11 min on 16 vCPUs (AMD EPYC).", "Together these used 3.4 vCPU-hours.", "Of these, the runs added for a study of the band edges with spin–orbit coupling (methods run: r²SCAN+SOC) used 2.8 vCPU-hours.", "A calculation may also rest on runs that weren't added for it."]}}